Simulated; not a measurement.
{"formula": "Y2CoZn3", "space_group": "Cm", "property": "magnetic moments under pressure", "method": {"name": "r²SCAN, from cells of slightly less and more volume with the shape and atoms relaxed, at 0 K", "program": "dft", "known_error": "In our tests of r²SCAN on three strongly magnetic metals, the net moment's fall with pressure was within 12% of the measured one in two of them, but three times too small in YFe₂, and in 29 crystals whose d ln m/d ln V was 1 or more, another meta-GGA found no magnetic order in half, and typically differed by a factor of two in the rest."}, "notes": ["The remaining notes are on the crystal's structure and ground state.", "r²SCAN puts the magnetic metals Cr, Fe and Co too low in energy beside many of their compounds, so one that has been made can seem unstable, most of all where that element is among its competing phases.", "r²SCAN can give a metal moments that are too large, or that the real one lacks, and can choose the wrong order."], "structure": {"cell": {"a": 10.172, "b": 4.331, "c": 7.073, "beta": 132.58}, "sites": [["Y", "2a", 0, 0, 0], ["Y", "2a", 0.0818, 0, 0.5856], ["Co", "2a", 0.384, 0, 0.5977], ["Zn", "2a", 0.3775, 0, 0.1832], ["Zn", "2a", 0.7061, 0, 0.0095], ["Zn", "2a", 0.7124, 0, 0.4111]], "relaxed_in": "r²SCAN", "starting_structure": "a calculated one from the Alexandria database"}, "values": {"log_moment_slope_with_log_volume": 0.74, "hydrostatic_bulk_modulus_GPa": 69.9}, "ground_state": {"method": "r²SCAN", "program": "dft", "energy_above_hull_meV_per_atom": 89, "magnetic_order": "antiferromagnetic"}, "notes_on_the_results": {"notes": ["With 2% less and more volume (steps of 0.02 in ln V), and the shape and atoms relaxed, in the same magnetic order, the pressure changes by +1.45 and −1.34 GPa, which is a bulk modulus of 69.9 GPa. Each 1% of volume changes a by 0.46%, b by 0.19% and c by 0.42%, and the angles too.", "The integral of the spin density's size, which is 0.40 μB per atom, changes by −1.65% when squeezed and by +1.30% when stretched, so d ln m/d ln V is 0.74."]}, "run_times": {"this_property": ["r²SCAN relaxation in a fixed cell, 7 runs (12 atoms, 384 k-points, spin-polarised): from 63 s (2 steps) to 1.9 min (4 steps) on 16 vCPUs (AMD EPYC), summing to 11 min."]}}